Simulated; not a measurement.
{"formula": "Dy2O3", "space_group": "Ia-3", "property": "the band gap in LAK, TASK, mTASK or HLE17, semilocal stand-ins for a hybrid", "method": {"name": "a meta-GGA made for gaps, starting from the crystal as relaxed in r²SCAN", "program": "VASP 6.6.1", "settings": {"functional": "TASK"}, "run_in": "TASK", "in_general": "Each meta-GGA is self-consistent on the ground state's structure and magnetic order, without spin–orbit coupling. Against measured gaps, our mean signed errors for s–p semiconductors and for insulators over 4.5 eV were: TASK +0.1 and −0.5 eV, mTASK +0.4 and +0.5, LAK −0.2 and −2.4, HLE17 −0.3 and −1.7, and r²SCAN −0.6 and −2.5. All were low for oxides with empty d shells, and TASK averaged −0.7 in oxides and fluorides. VASP gives the levels, and our own scripts find the band edges. Any check in GPAW calls Libxc through a wrapper of our own for LAK and HLE17, and makes some of its PAW files afresh.", "caveats": ["Our PAW files hold the 4f electrons of Dy in the core, as those of a trivalent ion, so its 4f moments and levels are left out unless a method treats that shell by name."]}, "structure": {"cell": {"a": 10.598}, "sites": [["Dy", "8a", 0, 0, 0], ["Dy", "24d", 0.2825, 0, 0.25], ["O", "48e", 0.0986, 0.141, 0.6295]], "relaxed_in": "r²SCAN", "starting_structure": "a calculated one from the Materials Project"}, "values": {"band_gap_in_TASK_in_eV": 6.12, "excess_of_the_least_direct_gap_over_the_band_gap_in_TASK_in_eV": 0.03}, "notes_on_the_results": {"notes": ["Band gap in TASK, by VASP, on the structure that r²SCAN gave: 6.12 eV, indirect, from a point near k = (0.53, 0, 0) to Γ. The least direct gap is 6.15 eV, at Γ. Here k is in the reciprocal axes of the conventional cell.", "Band gap in r²SCAN itself, by our DFT code in the ground state: 4.50 eV, indirect, from a point near k = (0.5, 0, 0) to Γ."]}, "run_times": {"this_calculation": ["VASP, TASK ground state and band-edge search (40 atoms, 3×3×3 k-mesh): 14 min on 16 vCPUs (Intel Xeon)."]}}